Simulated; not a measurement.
{"molecule": "LaCp2Br", "what": "How bromobis(cyclopentadienyl)lanthanum ionises, takes up an electron and breaks into ions, in the gas", "formula": "C10H10BrLa", "ligands": {"Cp": "cyclopentadienyl"}, "about": "Each species is calculated as one molecule in vacuum, in its lowest form found. Molecules are chosen to fill series, and some have never been made.", "series": ["The ions of MCp2Br, in the gas", "The ions of LaCp2X, in the gas", "The ions of LaCp₃₋ₙBrₙ, in the gas", "Ions by the loss of Cp from MCp2Br, in the gas", "Ions by the loss of Cp from LaCp2X, in the gas", "Ions by the loss of Br from MCp2Br, in the gas", "Ions by the loss of X from LaCp2X, in the gas"], "method": {"program": "PySCF 2.15.1, with density fitting. Our own code converges most of its orbitals, by direct minimisation, moves the atoms, and does some of its sums in a faster order.", "structures": "Relaxed in ωB97X-D3(BJ) and def2-TZVP (def2-SVP on C and H past 12 atoms), with core potentials beyond Kr, and with diffuse s and p functions for an anion. Differences of its forces gave the harmonic vibrations. Hirshfeld's charges and spins rest on spherical, spin-restricted Hartree–Fock atoms in their ground configurations, with fractional fillings.", "search": "A neutral's shapes, conformers and spins were searched with the learned potential OrbMol-v2, and then with DFT. Each ion was relaxed in its likely spins, first in def2-SVP, from the neutral's structure, from forms that the potential proposed and, with up to 8 atoms, from stretched and bent ones. It's the lowest form that any start reached, even if its bonds changed. Other isomers weren't searched for, and may lie lower.", "energies": "Differences of single points on those structures, with all electrons and scalar relativity (X2C), in x2c-TZVPPall with diffuse s, p and d functions (on H, x2c-TZVPall with a diffuse s). Each electronic state is the lowest found in ωB97X-D3(BJ), and the other methods start from it. Open shells are unrestricted, and so is a singlet where that was found to lower it. The main method is ωB97M-V, whose VV10 term is added after convergence, and B2GP-PLYP is a double hybrid. Each species has the spin that is lowest in ωB97M-V, unless all three other functionals put another lower. PBE0, and r²SCAN more so, tend to spread a hole or an extra electron too widely, which makes such ions too stable. An anion counts only if it holds its electron, in ωB97M-V and at its own structure, since the energy of one that doesn't depends on the basis.", "shared_terms": "Every method's value includes the same spin–orbit shift, from two-component X2C with Boettger's screening, in a split-valence basis, with 30% exact and 70% non-collinear Slater exchange, whose spin part is scaled where a transition metal's spin would otherwise change. In tests that scaling itself lowered a state by up to 0.14 eV (2% of an ionisation energy), and which states had it isn't recorded. The shift can also miss much of a degenerate level's lowering, which matters most in small radicals of heavy metals. Adiabatic values and thresholds are for 0 K, with the same unscaled zero-point energies. Vertical ones have none. An affinity is positive where the anion lies below the neutral.", "neutrals_whose_search_was_refined_in_PBE0-D3(BJ)_in_dft": ["LaCp2Br", "Cp", "LaCp2"]}, "checks_against_measurements": ["On 24 measured vertical ionisation energies of transition metals' compounds (d⁰ and d¹⁰ halides and oxides, metallocenes and two carbonyls), ωB97M-V is off by a mean of 0.22 eV (2.3%), which passes the limit of 5% that was set beforehand, as do its trends. It had no case like this one, so this counts as unchecked.", "On 23 measured adiabatic ionisation energies of transition metals' compounds (small oxides, carbonyls, Cp compounds and three monofluorides), ωB97M-V is off by a mean of 0.22 eV (2.9%), which passes the limit of 5% that was set beforehand, as do its trends. It had no case like this one, so this counts as unchecked.", "On 36 measured adiabatic electron affinities of transition metals' compounds (mostly oxides and carbonyls, with only two halides), ωB97M-V is off by a mean of 0.20 eV (9.8%), which passes the limit of 12% that was set beforehand, as do its trends. It had no case like this one, so this counts as unchecked.", "On 14 measured vertical detachment energies (two thirds of them of metal halides' closed-shell anions), ωB97M-V is off by a mean of 0.13 eV (2.7%), but that is too few to judge. It gave no value for 1 more. Its mean signed error is -2.0%, and its largest is 0.22 eV. Its differences between related molecules are 17% off, and 5 of the 5 that are clearly not zero have the right sign. The other methods' mean errors are PBE0-D3(BJ) 11.1% on 14, r²SCAN-D4 15.0% on 14, B2GP-PLYP-D3(BJ) 5.4% on 14, CCSD(T) 1.2% on 14.", "On 16 measured thresholds of dissociative ionisation (of halomethanes, three hydrides and three carbonyls), ωB97M-V is off by a mean of 0.25 eV (2.1%), which passes the limit of 3% that was set beforehand, as do its trends. It had no case like this one, so this counts as unchecked.", "Vertical affinities and the other thresholds have no check of their own."], "check_of_the_search": "120 of these molecules, of up to 25 atoms, were drawn at random and calculated again from other starts, with twice the search. Of 63 main-group ones, 59 kept their ionisation energies and adiabatic affinity within 0.05 eV (about 0.5% of an ionisation energy), and in 1 a value changed by over 0.2 eV or only one search found the ion. Of 57 with a transition metal, 54 kept their ionisation energies and adiabatic affinity within 0.05 eV (about 0.5% of an ionisation energy), and in none a value changed by over 0.2 eV or only one search found the ion.", "check_in_a_second_code": "Psi4 1.11 repeated ωB97M-V's single points for 56 small molecules drawn at random, from its own first guess and with no search for the electronic state. Of 99 adiabatic ionisation energies and affinities, 88 agree within 0.02 eV (about 0.2% of an ionisation energy, or 1% of an affinity), and 9 differ by over 0.1 eV. In 8 of those Psi4's total energies are the higher, as they would be if it stopped in a higher state. The median difference is 0.3 meV. ", "doubts": ["Some of these results are doubtful; see the notes after them."], "ionisation": {"vertical_ionisation_energy": {"eV": {"ωB97M-V": 8.6, "PBE0-D3(BJ)": 8.17, "r²SCAN-D4": 7.96, "B2GP-PLYP-D3(BJ)": 8.54}, "agreement": "They agree on its sign, and span 0.64 eV (7% of ωB97M-V's).", "of_which_eV": {"spin–orbit": -0.02}}, "adiabatic_ionisation_energy": {"eV": {"ωB97M-V": 8.08, "PBE0-D3(BJ)": 7.91, "r²SCAN-D4": 7.79, "B2GP-PLYP-D3(BJ)": 8.09}, "agreement": "They agree on its sign, and span 0.30 eV (4% of ωB97M-V's).", "of_which_eV": {"zero-point": -0.03, "spin–orbit": 0.0}}, "the_ion's_relaxation_from_the_neutral's_structure_in_ωB97M-V_eV": -0.51, "the_orbital_that_is_emptied_in_ωB97M-V": {"percent_on": {"C 2p": 84, "Br 4p": 10}, "rms_radius_Å": 2.4, "without_that_electron_it_is_a": "doublet"}}, "attachment": {"vertical_electron_affinity": {"eV": {"ωB97M-V": 0.48, "PBE0-D3(BJ)": 0.61, "r²SCAN-D4": 0.7, "B2GP-PLYP-D3(BJ)": 0.6}, "agreement": "They agree on its sign, and span 0.22 eV (46% of ωB97M-V's).", "of_which_eV": {"spin–orbit": 0.0}}, "adiabatic_electron_affinity": {"eV": {"ωB97M-V": 0.62, "PBE0-D3(BJ)": 0.74, "r²SCAN-D4": 0.83, "B2GP-PLYP-D3(BJ)": 0.72}, "agreement": "They agree on its sign, and span 0.21 eV (34% of ωB97M-V's).", "of_which_eV": {"zero-point": 0.04, "spin–orbit": -0.01}}, "anion's_vertical_detachment_energy": {"eV": {"ωB97M-V": 0.63, "PBE0-D3(BJ)": 0.76, "r²SCAN-D4": 0.83, "B2GP-PLYP-D3(BJ)": 0.73}, "agreement": "They agree on its sign, and span 0.20 eV (32% of ωB97M-V's).", "of_which_eV": {"spin–orbit": 0.0}}, "the_ion's_relaxation_from_the_neutral's_structure_in_ωB97M-V_eV": -0.1, "the_extra_electron's_orbital_in_the_relaxed_anion_in_ωB97M-V": {"percent_on": {"La 5d": 57, "La 6s": 24, "C 2p": 9, "beyond the free atoms' filled and partly filled shells": 10}, "rms_radius_Å": 2.5, "without_that_electron_it_is_a": "singlet"}}, "breaking": {"a_threshold_is": "The least energy that an electron has to bring, for two parts at rest in their lowest forms. An ion can appear later than that, since no barrier or rate of breaking is calculated, and attachment happens only at the molecule's resonances, which aren't calculated either. A negative threshold means that the step gives out energy. To break a bond into neutrals or an ion pair, an electron usually has to excite the molecule first, which can take several eV more than the energy given. Only the breaks that are listed were calculated, and another, such as one within a ligand or the loss of H2 or HX, may need less.", "breaks": [{"parts": [{"species": "LaCpBr", "name": "bromo(cyclopentadienyl)lanthanum", "spins": {"LaCpBr": "doublet", "LaCpBr⁺": "singlet", "LaCpBr⁻": "singlet"}, "in_ωB97M-V_eV": {"adiabatic ionisation energy": 5.12, "adiabatic electron affinity": 0.79}}, {"species": "Cp", "name": "cyclopentadienyl radical", "spins": {"Cp": "doublet", "Cp⁺": "triplet", "Cp⁻": "singlet"}, "in_ωB97M-V_eV": {"adiabatic ionisation energy": 8.32, "adiabatic electron affinity": 1.78}}], "thresholds": [{"bond dissociation energy at 0 K": "LaCp2Br → LaCpBr + Cp", "eV": {"ωB97M-V": 4.52, "PBE0-D3(BJ)": 4.29, "r²SCAN-D4": 4.14, "B2GP-PLYP-D3(BJ)": 4.6}, "agreement": "They agree on its sign, and span 0.46 eV (10% of ωB97M-V's).", "of_which_eV": {"zero-point": -0.16, "spin–orbit": 0.01}}, {"dissociative ionisation": "e⁻ + LaCp2Br → LaCpBr⁺ + Cp + 2 e⁻", "eV": {"ωB97M-V": 9.64, "PBE0-D3(BJ)": 9.48, "r²SCAN-D4": 9.39, "B2GP-PLYP-D3(BJ)": 9.79}, "agreement": "They agree on its sign, and span 0.40 eV (4% of ωB97M-V's).", "of_which_eV": {"zero-point": -0.14, "spin–orbit": 0.0}, "dissociation_energy_of_LaCp2Br⁺_into_these_in_ωB97M-V_eV": 1.56}, {"dissociative ionisation": "e⁻ + LaCp2Br → LaCpBr + Cp⁺ + 2 e⁻", "eV": {"ωB97M-V": 12.84, "PBE0-D3(BJ)": 12.53, "r²SCAN-D4": 12.34, "B2GP-PLYP-D3(BJ)": 12.79}, "agreement": "They agree on its sign, and span 0.50 eV (4% of ωB97M-V's).", "of_which_eV": {"zero-point": -0.08, "spin–orbit": 0.01}, "dissociation_energy_of_LaCp2Br⁺_into_these_in_ωB97M-V_eV": 4.76}, {"dissociative attachment": "e⁻ + LaCp2Br → LaCpBr⁻ + Cp", "eV": {"ωB97M-V": 3.73, "PBE0-D3(BJ)": 3.47, "r²SCAN-D4": 3.31, "B2GP-PLYP-D3(BJ)": 3.81}, "agreement": "They agree on its sign, and span 0.50 eV (13% of ωB97M-V's).", "of_which_eV": {"zero-point": -0.18, "spin–orbit": -0.01}, "dissociation_energy_of_LaCp2Br⁻_into_these_in_ωB97M-V_eV": 4.35}, {"dissociative attachment": "e⁻ + LaCp2Br → LaCpBr + Cp⁻", "eV": {"ωB97M-V": 2.74, "PBE0-D3(BJ)": 2.55, "r²SCAN-D4": 2.46, "B2GP-PLYP-D3(BJ)": 2.77}, "agreement": "They agree on its sign, and span 0.31 eV (11% of ωB97M-V's).", "of_which_eV": {"zero-point": -0.16, "spin–orbit": 0.01}, "dissociation_energy_of_LaCp2Br⁻_into_these_in_ωB97M-V_eV": 3.36}, {"ion pair": "e⁻ + LaCp2Br → LaCpBr⁺ + Cp⁻ + e⁻", "eV": {"ωB97M-V": 7.86, "PBE0-D3(BJ)": 7.74, "r²SCAN-D4": 7.7, "B2GP-PLYP-D3(BJ)": 7.96}, "agreement": "They agree on its sign, and span 0.26 eV (3% of ωB97M-V's).", "of_which_eV": {"zero-point": -0.14, "spin–orbit": 0.0}}]}, {"parts": [{"species": "LaCp2", "name": "bis(cyclopentadienyl)lanthanum", "spins": {"LaCp2": "doublet", "LaCp2⁺": "singlet", "LaCp2⁻": "singlet"}, "in_ωB97M-V_eV": {"adiabatic ionisation energy": 4.52, "adiabatic electron affinity": 0.39}}, {"species": "Br", "name": "bromine atom", "spins": {"Br": "doublet", "Br⁺": "triplet", "Br⁻": "singlet"}, "in_ωB97M-V_eV": {"adiabatic ionisation energy": 11.71, "adiabatic electron affinity": 3.23}}], "thresholds": [{"bond dissociation energy at 0 K": "LaCp2Br → LaCp2 + Br", "eV": {"ωB97M-V": 4.83, "PBE0-D3(BJ)": 4.71, "r²SCAN-D4": 4.71, "B2GP-PLYP-D3(BJ)": 4.87}, "agreement": "They agree on its sign, and span 0.16 eV (3% of ωB97M-V's).", "of_which_eV": {"zero-point": -0.04, "spin–orbit": -0.14}}, {"dissociative ionisation": "e⁻ + LaCp2Br → LaCp2⁺ + Br + 2 e⁻", "eV": {"ωB97M-V": 9.35, "PBE0-D3(BJ)": 9.33, "r²SCAN-D4": 9.43, "B2GP-PLYP-D3(BJ)": 9.46}, "agreement": "They agree on its sign, and span 0.13 eV (1% of ωB97M-V's).", "of_which_eV": {"zero-point": 0.0, "spin–orbit": -0.13}, "dissociation_energy_of_LaCp2Br⁺_into_these_in_ωB97M-V_eV": 1.27}, {"dissociative ionisation": "e⁻ + LaCp2Br → LaCp2 + Br⁺ + 2 e⁻", "eV": {"ωB97M-V": 16.54, "PBE0-D3(BJ)": 16.46, "r²SCAN-D4": 16.52, "B2GP-PLYP-D3(BJ)": 16.54}, "agreement": "They agree on its sign, and span 0.08 eV (0% of ωB97M-V's).", "of_which_eV": {"zero-point": -0.04, "spin–orbit": -0.19}, "dissociation_energy_of_LaCp2Br⁺_into_these_in_ωB97M-V_eV": 8.46}, {"dissociative attachment": "e⁻ + LaCp2Br → LaCp2⁻ + Br", "eV": {"ωB97M-V": 4.44, "PBE0-D3(BJ)": 4.24, "r²SCAN-D4": 4.2, "B2GP-PLYP-D3(BJ)": 4.42}, "agreement": "They agree on its sign, and span 0.24 eV (5% of ωB97M-V's).", "of_which_eV": {"zero-point": -0.07, "spin–orbit": -0.17}, "dissociation_energy_of_LaCp2Br⁻_into_these_in_ωB97M-V_eV": 5.06}, {"dissociative attachment": "e⁻ + LaCp2Br → LaCp2 + Br⁻", "eV": {"ωB97M-V": 1.6, "PBE0-D3(BJ)": 1.45, "r²SCAN-D4": 1.38, "B2GP-PLYP-D3(BJ)": 1.63}, "agreement": "They agree on its sign, and span 0.25 eV (16% of ωB97M-V's).", "of_which_eV": {"zero-point": -0.04, "spin–orbit": 0.01}, "dissociation_energy_of_LaCp2Br⁻_into_these_in_ωB97M-V_eV": 2.21}, {"ion pair": "e⁻ + LaCp2Br → LaCp2⁺ + Br⁻ + e⁻", "eV": {"ωB97M-V": 6.12, "PBE0-D3(BJ)": 6.07, "r²SCAN-D4": 6.1, "B2GP-PLYP-D3(BJ)": 6.23}, "agreement": "They agree on its sign, and span 0.16 eV (3% of ωB97M-V's).", "of_which_eV": {"zero-point": 0.0, "spin–orbit": 0.02}}]}], "notes": ["In ωB97M-V the lowest dissociative ionisation here is e⁻ + LaCp2Br → LaCp2⁺ + Br + 2 e⁻, at 9.35 eV. Another is lower in r²SCAN-D4.", "In ωB97M-V the lowest dissociative attachment here is e⁻ + LaCp2Br → LaCp2 + Br⁻, at 1.60 eV. It's the lowest in the other methods too."]}, "structures": [{"species": "LaCp2Br", "spin": "singlet", "in_ωB97X-D3(BJ)": {"parts": [{"part": "La", "count": 1, "Hirshfeld_charge_e": 0.67}, {"part": "Cp", "count": 2, "distances_Å": {"La–C": [2.765, 2.774, 2.775, 2.775, 2.783]}, "Hirshfeld_charge_e": -0.15}, {"part": "Br", "count": 1, "distances_Å": {"La–Br": 2.796}, "Hirshfeld_charge_e": -0.37}], "angles_degrees": {"Br–La–Cp": [115, 116], "Cp–La–Cp": [129]}, "zero_point_energy_eV": 4.6, "atoms_Å": "La 0.000 0.000 0.000; C -1.170 2.081 -1.430; C -1.212 2.495 -0.079; C 0.121 2.740 0.351; C 0.985 2.486 -0.742; C 0.190 2.068 -1.839; H -2.032 1.818 -2.045; H -2.116 2.618 0.522; H 0.423 3.105 1.335; H 2.070 2.605 -0.744; H 0.555 1.823 -2.839; C 1.927 -1.980 0.266; C 1.215 -2.011 1.487; C 1.495 -0.807 2.186; C 2.392 -0.039 1.400; C 2.654 -0.759 0.209; H 1.930 -2.768 -0.490; H 0.559 -2.815 1.825; H 1.122 -0.541 3.178; H 2.819 0.927 1.673; H 3.329 -0.448 -0.591; Br -2.271 -1.598 -0.327"}}, {"species": "LaCp2Br⁺", "spin": "doublet", "⟨S²⟩_in_ωB97M-V": 0.76, "starts_relaxed": {"by the learned potential": 26, "by DFT": 3}, "in_ωB97X-D3(BJ)": {"parts": [{"part": "La", "count": 1, "Hirshfeld_charge_e": 0.77, "Hirshfeld_spin": 0.04}, {"part": "Cp", "count": 1, "distances_Å": {"La–C": [2.698, 2.708, 2.722, 2.729, 2.74]}, "Hirshfeld_charge_e": 0.0, "Hirshfeld_spin": 0.01}, {"part": "Cp", "count": 1, "distances_Å": {"La–C": [2.871, 2.897, 2.91, 2.933, 2.966]}, "Hirshfeld_charge_e": 0.44, "Hirshfeld_spin": 0.83}, {"part": "Br", "count": 1, "distances_Å": {"La–Br": 2.73}, "Hirshfeld_charge_e": -0.21, "Hirshfeld_spin": 0.12}], "angles_degrees": {"Br–La–Cp": [91, 117], "Cp–La–Cp": [126]}, "zero_point_energy_eV": 4.569, "atoms_Å": "La 0.000 0.000 0.000; C 2.345 -1.394 0.256; C 1.355 -2.368 -0.017; C 0.893 -2.161 -1.347; C 1.610 -1.067 -1.897; C 2.499 -0.585 -0.905; H 2.928 -1.311 1.176; H 1.043 -3.171 0.654; H 0.164 -2.776 -1.878; H 1.505 -0.674 -2.910; H 3.214 0.231 -1.030; C -2.038 -1.159 1.724; C -2.463 0.162 1.583; C -2.939 0.314 0.246; C -2.701 -0.935 -0.471; C -2.167 -1.835 0.422; H -1.710 -1.639 2.649; H -2.542 0.909 2.375; H -3.465 1.180 -0.158; H -2.961 -1.114 -1.515; H -1.931 -2.883 0.232; Br -0.958 1.799 -1.816"}}, {"species": "LaCp2Br⁻", "spin": "doublet", "⟨S²⟩_in_ωB97M-V": 0.75, "starts_relaxed": {"by the learned potential": 26, "by DFT": 3}, "in_ωB97X-D3(BJ)": {"parts": [{"part": "La", "count": 1, "Hirshfeld_charge_e": 0.29, "Hirshfeld_spin": 0.75}, {"part": "Cp", "count": 1, "distances_Å": {"La–C": [2.798, 2.804, 2.809, 2.815, 2.828]}, "Hirshfeld_charge_e": -0.43, "Hirshfeld_spin": 0.12}, {"part": "Cp", "count": 1, "distances_Å": {"La–C": [2.78, 2.796, 2.82, 2.837, 2.844]}, "Hirshfeld_charge_e": -0.43, "Hirshfeld_spin": 0.11}, {"part": "Br", "count": 1, "distances_Å": {"La–Br": 2.873}, "Hirshfeld_charge_e": -0.43, "Hirshfeld_spin": 0.01}], "angles_degrees": {"Br–La–Cp": [110, 112], "Cp–La–Cp": [126]}, "zero_point_energy_eV": 4.556, "atoms_Å": "La 0.000 0.000 0.000; C -1.399 2.236 -0.983; C -1.456 2.358 0.427; C -0.151 2.647 0.896; C 0.713 2.708 -0.228; C -0.058 2.460 -1.393; H -2.239 1.988 -1.635; H -2.345 2.216 1.045; H 0.141 2.789 1.939; H 1.787 2.906 -0.202; H 0.313 2.448 -2.418; C 1.722 -2.077 0.899; C 0.915 -1.750 2.013; C 1.260 -0.441 2.438; C 2.299 0.031 1.591; C 2.585 -0.980 0.638; H 1.677 -3.005 0.326; H 0.128 -2.375 2.438; H 0.820 0.098 3.280; H 2.791 1.003 1.661; H 3.332 -0.927 -0.155; Br -2.456 -1.490 0.036"}}], "notes_on_the_results": {"doubts": ["In ωB97M-V, LaCpBr⁻ is a mixture of spins (⟨S²⟩ is 0.23, against 0.00 for a pure singlet), and no energy is corrected for that.", "The triplet of LaCp2⁻ lies too close to its singlet to be sure of its spin.", "In ωB97M-V, LaCp2⁻ is a mixture of spins (⟨S²⟩ is 0.59, against 0.00 for a pure singlet), and no energy is corrected for that."]}, "run_times": ["ωB97X-D3(BJ) relaxations of a neutral species, with its vibrations, and its single points in four functionals and with spin–orbit coupling, and its ions at that structure, its Hartree–Fock orbitals and its dipole in small fields, in PySCF, 2 runs (21 to 22 atoms): 1,890 to 2,430 s each on 16 vCPUs (AMD EPYC, Intel Xeon).", "search over the ions' shapes, conformers and spins, with the learned potential OrbMol-v2, 4 runs (10 to 22 atoms): 28 to 221 s each on 4 vCPUs (AMD EPYC).", "ωB97X-D3(BJ) relaxations of a cation, with its vibrations, and its single points in four functionals and with spin–orbit coupling, in PySCF, 2 runs (21 to 22 atoms): 877 to 2,996 s each on 16 vCPUs (AMD EPYC).", "ωB97X-D3(BJ) relaxations of an anion, with its vibrations, and its single points in four functionals and with spin–orbit coupling, in PySCF, 2 runs (21 to 22 atoms): 1,749 to 3,806 s each on 16 vCPUs (AMD EPYC, Intel Xeon).", "search over shapes, conformers and spins, with the learned potential OrbMol-v2 (12 atoms): 21 s on 4 vCPUs (AMD EPYC).", "ωB97X-D3(BJ) relaxations of a neutral species, with its vibrations, and its single points in four functionals and with spin–orbit coupling, and its ions at that structure, its Hartree–Fock orbitals and its dipole in small fields, in PySCF (12 atoms): 2,846 s on 8 vCPUs (AMD EPYC).", "ωB97X-D3(BJ) relaxations of a cation, with its vibrations, and its single points in four functionals and with spin–orbit coupling, in PySCF (12 atoms): 1,121 s on 8 vCPUs (AMD EPYC).", "ωB97X-D3(BJ) relaxations of an anion, with its vibrations, and its single points in four functionals and with spin–orbit coupling, in PySCF (12 atoms): 3,768 s on 8 vCPUs (AMD EPYC).", "ωB97X-D3(BJ) relaxations of a neutral species, with its vibrations, and its single points in four functionals and with spin–orbit coupling, and its ions at that structure, its Hartree–Fock orbitals and its dipole in small fields, in PySCF, 2 runs (1 to 10 atoms): 18 to 519 s each on 4 vCPUs (AMD EPYC).", "ωB97X-D3(BJ) relaxations of a cation, with its vibrations, and its single points in four functionals and with spin–orbit coupling, in PySCF, 2 runs (1 to 10 atoms): 17 to 537 s each on 4 vCPUs (AMD EPYC).", "ωB97X-D3(BJ) relaxations of an anion, with its vibrations, and its single points in four functionals and with spin–orbit coupling, in PySCF, 2 runs (1 to 10 atoms): 22 to 441 s each on 4 vCPUs (AMD EPYC)."]}